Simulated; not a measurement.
{"formula": "BaNd2ZnO5", "space_group": "I4/mcm", "property": "relaxed structure and ground state", "method": {"name": "r²SCAN0", "program": "our DFT code", "in_general": "The crystal is relaxed with density functional theory in our DFT code, a plane-wave PAW code, using r²SCAN0, a hybrid of r²SCAN with a quarter of exact exchange, with spin. DFT starts from a learned potential's guess (PET-MAD or PET-OMat) where that lies near the starting structure, and from the starting structure too where the guess goes far. A few collinear magnetic orders are tried wherever a moment survives, and the relaxation keeps the starting symmetry unless such an order lowers it. All this is at 0 K, for perfectly ordered crystals, without zero-point energy, spin–orbit coupling, a Hubbard U or long-range dispersion forces. Here r²SCAN relaxes each crystal first and searches its magnetic orders. r²SCAN0 then relaxes it again on a coarser k-mesh, and its energy is corrected to the usual mesh by the change that r²SCAN shows between the two. In HSE06, where we tested it, that leaves an error of about 2 meV per atom in an insulator, and up to 20 in a metal. Where both functionals give a crystal no moments and a gap of over 0.15 eV, and r²SCAN shows that the coarser mesh displaces its structure, that is corrected in the same way.", "caveats": ["Holding 4f in the core can leave false steps in formation energy against La and Lu, which keep it in the valence. We haven't measured them in r²SCAN0. A frozen 4f shell overstates the lanthanides' contraction. In our r²SCAN tests against measured cells, insulators' volumes were typically 2% too large with Pr or Nd and 1 to 2% too small with Dy to Tm, against 0.5% too large with Y, La or Lu.", "Our PAW files hold the 4f electrons of Nd in the core, as those of a trivalent ion, so its 4f moments and levels are left out unless a method treats that shell by name."]}, "notes": ["Nd is calculated as trivalent, with its 4f electrons held in the core, so their moment and levels are left out. Its PAW file is pslibrary's, regenerated by Quantum ESPRESSO 7.5's atomic code with an added f projector that was set by agreement with VASP.", "Holding 4f in the core can leave false steps in formation energy against La and Lu, which keep it in the valence. We haven't measured them in r²SCAN0. A frozen 4f shell overstates the lanthanides' contraction. In our r²SCAN tests against measured cells, insulators' volumes were typically 2% too large with Pr or Nd and 1 to 2% too small with Dy to Tm, against 0.5% too large with Y, La or Lu."], "values": {"volume_Å3_per_atom": 14.54, "density_g_per_cm3": 7.25, "formation_energy_eV_per_atom": -3.097, "band_gap_eV": 5.6, "least_direct_gap_eV": 5.83, "magnetic_order_without_4f_moments": "none"}, "structure": {"cell": {"a": 6.746, "c": 11.504}, "sites": [["Ba", "4a", 0, 0, 0.25], ["Nd", "8h", 0.1724, 0.6724, 0], ["Zn", "4b", 0, 0.5, 0.25], ["O", "4c", 0, 0, 0], ["O", "16l", 0.1439, 0.6439, 0.3688]], "relaxed_in": "r²SCAN0", "starting_structure": "a measured one from the Crystallography Open Database", "before_relaxation": {"space_group": "I4/mcm", "cell": {"a": 6.775, "c": 11.548}, "sites": [["Ba", "4a", 0, 0, 0.25], ["Nd", "8h", 0.174, 0.674, 0], ["Zn", "4b", 0, 0.5, 0.25], ["O", "4c", 0, 0, 0], ["O", "16l", 0.146, 0.646, 0.369]]}}, "measured": ["Measured at an unlisted temperature: a = 6.775 Å and c = 11.548 Å (Müller-Buschbaum and Sonne, Journal of the Less Common Metals, 1990; COD 2002509). The relaxed volume is 1.2% smaller. In the measured cell, the relaxed fractional coordinates put every atom within 0.02 Å of its measured place."], "notes_on_the_results": {"notes": ["Relaxed BaNd₂ZnO₅: space group I4/mcm, 18 atoms in the primitive cell, 14.54 Å³ per atom, 7.25 g/cm³", "Neighbours: Ba has 10 O (2 at 2.88 and 8 at 2.93 Å). Nd has 8 O (2 at 2.31, 2 at 2.50 and 4 at 2.62 Å). Zn has 4 O at 1.94 Å [ZnO₄ tetrahedron, angles 90 to 120°]. O1 has 4 Nd at 2.50 Å and 2 Ba at 2.88 Å. O2 has 1 Zn at 1.94 Å, 3 Nd (1 at 2.31 and 2 at 2.62 Å) and 2 Ba at 2.93 Å. The shortest Nd–Nd distance is 3.29 Å, Nd–Zn 3.31 Å, Ba–Zn 3.37 Å and Ba–Nd 3.81 Å.", "Formation energy: −3.097 eV per atom, from bcc Ba (space group Im-3m), double hcp Nd (space group P6_3/mmc), hcp Zn (space group P6_3/mmc) and O₂ molecules.", "Magnetism: no moments. Nd's 4f moment is left out, since its 4f electrons are held in the core.", "r²SCAN had relaxed the crystal to 14.72 Å³ per atom.", "Band gap (r²SCAN0): 5.60 eV, indirect, from Γ to the zone-boundary point k = (0, 0, 1). The least direct gap is 5.83 eV, at the zone-boundary point k = (0, 0, 1). On this structure r²SCAN's gap is 3.49 eV, and its least direct gap is 3.74 eV. Here k is in the reciprocal axes of the conventional cell."]}, "run_times": {"this_calculation": ["The learned potential PET-OMat, first guess at the structure, which DFT may not use (18 atoms): 9 s on 4 vCPUs (AMD EPYC).", "Our DFT code, r²SCAN single point, 4 runs (18 atoms): from 4 s (16 k-points) to 11 s (32 k-points, spin-polarised) on 4 vCPUs (AMD EPYC), summing to 33 s.", "Our DFT code, r²SCAN relaxation (18 atoms, 32 k-points, 5 steps): 8 s on 4 vCPUs (AMD EPYC).", "Our DFT code, r²SCAN0 relaxation (18 atoms, 16 k-points, 6 steps): 2.5 min on 16 vCPUs (AMD EPYC).", "Our DFT code, r²SCAN single point with band energies, 2 runs (18 atoms, 32 k-points): 5 s (bands at 7 k-points) and 10 s (bands at 42 k-points) on 4 vCPUs (AMD EPYC).", "Our DFT code, r²SCAN0 single point with band energies (18 atoms, 3×3×3 k-mesh, bands at 2 k-points): 46 s on 16 vCPUs (AMD EPYC).", "Together these used 56 vCPU-minutes."]}}